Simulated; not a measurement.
{"formula": "Rb2Li14Hf3O14", "space_group": "Immm", "property": "band gap", "method": {"name": "HSE06, without phonons or spin–orbit coupling, but for the values that name the coupling", "program": "dft"}, "notes": ["The change that spin–orbit coupling makes to the gap is from HSE06 made self-consistent with it.", "Coordinates of k are in the reciprocal axes of the conventional cell."], "structure": {"cell": {"a": 7.253, "b": 7.749, "c": 12.483}, "sites": [["Rb", "4e", 0.2719, 0, 0], ["Li", "4g", 0, 0.3445, 0], ["Li", "8l", 0, 0.3575, 0.2698], ["Li", "16o", 0.2272, 0.3412, 0.1357], ["Hf", "2c", 0.5, 0.5, 0], ["Hf", "4i", 0, 0, 0.2298], ["O", "4f", 0.2133, 0.5, 0], ["O", "8l", 0, 0.1787, 0.3727], ["O", "8l", 0, 0.2089, 0.1315], ["O", "8m", 0.2849, 0, 0.2461]], "relaxed_in": "r²SCAN", "starting_structure": "a guess, made by putting other elements into another crystal's structure, and relaxing or resizing it with learned potentials"}, "values": {"band_gap_eV": 6.37, "gap_type": "indirect", "valence_top_at": "zone-boundary point k = (0, 0, 1)", "conduction_bottom_at": "Γ", "least_direct_gap_eV": 6.41, "least_direct_gap_at": "Γ", "band_gap_with_spin_orbit_eV": 6.35, "least_direct_gap_with_spin_orbit_eV": 6.4}, "ground_state": {"method": "r²SCAN", "program": "dft", "energy_above_hull_meV_per_atom": 0, "band_gap_eV": 5.41, "band_gap_with_spin_orbit_eV": 5.4, "magnetic_order": "none"}, "notes_on_the_results": {"on_the_method": {"known_error": "In our tests on 19 crystals other than halides to which it gave over 6 eV, HSE06 missed the measured gap, mostly an edge of absorption, by 0.65 eV on average, and was usually too narrow."}}, "run_times": {"this_property": ["HSE06 single point with band energies (33 atoms, 16 k-points, bands at 3 k-points): 32 s on 16 vCPUs (Intel Xeon).", "HSE06 single point (33 atoms, 16 k-points): 10 s on 16 vCPUs (AMD EPYC).", "HSE06+SOC single point (33 atoms, 16 k-points): 6.4 min on 16 vCPUs (Intel Xeon).", "Together these used 1.9 vCPU-hours."]}}